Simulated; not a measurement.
{"formula": "Li2Ti2O5", "space_group": "C2/m", "property": "spin–orbit splittings at the band edges", "method": {"name": "r²SCAN with spin–orbit coupling", "program": "dft", "known_error": "In our tests on 11 semiconductors with no atom heavier than tellurium, r²SCAN's split-off energies were typically 5% under the measured ones (in Carrier and Wei, arXiv:cond-mat/0403409), while its gaps are usually too narrow, and its spin splittings have had only one test against measurement (Sakano et al., arXiv:1205.3005)."}, "notes": ["The bands, and so the gap, were made self-consistent with spin–orbit coupling, with no atom moved.", "The crystal has an inversion, which with time reversal keeps every level twofold, so no band's spins are split.", "The remaining notes are on the crystal's structure and ground state.", "In a wide-gap oxide of Ti, V, Nb, Ta, Mo or W, the gap in r²SCAN is typically 0 to 15% below the measured edge of absorption, by our tests."], "caution": "The crystal's structure or ground state is in some doubt; see the notes after the results.", "structure": {"cell": {"a": 12.356, "b": 3.455, "c": 5.317, "beta": 92.32}, "sites": [["Li", "4i", 0.3287, 0, 0.4315], ["Ti", "4i", 0.1448, 0, 0.0775], ["O", "2a", 0, 0, 0], ["O", "4i", 0.1597, 0, 0.4052], ["O", "4i", 0.323, 0, 0.059]], "relaxed_in": "r²SCAN", "starting_structure": "a calculated one from the Alexandria database"}, "values": {"r²SCAN_gap_without_the_coupling_eV": 3.81, "r²SCAN_gap_with_the_coupling_eV": 3.81, "valence_top_at": "Γ", "conduction_bottom_at": "Γ", "valence_spin_splitting_meV": 0, "valence_spin_splitting_coefficient_α_eV_Å": 0, "conduction_spin_splitting_meV": 0, "conduction_spin_splitting_coefficient_α_eV_Å": 0}, "ground_state": {"method": "r²SCAN", "program": "dft", "energy_above_hull_meV_per_atom": 75, "magnetic_order": "none"}, "notes_on_the_results": {"notes": ["Without the coupling, neither edge is a threefold level that lies clear of the other bands, so no split-off energy is given.", "The remaining notes are on the crystal's structure and ground state.", "Learned potentials relaxed some other structures of this formula and put them higher, and DFT didn't calculate them, so one may still be lower."]}, "run_times": {"this_property": ["r²SCAN+SOC single point with band energies (9 atoms, 100 k-points, with a search for the band edges over many further k-points): 9 s on 16 vCPUs (Intel Xeon)."]}}